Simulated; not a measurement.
{"formula": "AgAuTe4", "space_group": "P2/c", "property": "the elastic constants, and the bulk, shear and Young's moduli", "method": {"name": "small strains, starting from the crystal as relaxed in r²SCAN+D4", "program": "our DFT code", "run_in": "r²SCAN+D4", "as_run": ["Our DFT code strained the relaxed crystal, in r²SCAN+D4."], "by_quantity": ["bulk modulus: r²SCAN+D4, Hill's mean"], "in_general": "The cell is strained slightly along each independent direction, its atoms are relaxed, and the elastic constants are read from the stresses, in the ground state's own method and magnetic order. The moduli are Hill's means for a dense polycrystal at 0 K. They say how a perfect crystal gives at first, and nothing of when it yields or breaks. Our DFT code, VASP or ABINIT gives the forces and stresses, and our own scripts fit the constants to them. Outside our DFT code they also relax the atoms, and they correct VASP's stress for its cutoff."}, "notes": ["Our DFT code strained the relaxed crystal, in r²SCAN+D4."], "structure": {"cell": {"a": 8.947, "b": 4.545, "c": 10.21, "beta": 123.99}, "sites": [["Ag", "2e", 0, 0.0213, 0.25], ["Au", "2b", 0.5, 0.5, 0], ["Te", "4g", 0.2044, 0.4665, 0.2051], ["Te", "4g", 0.3063, 0.1038, 0.0445]], "relaxed_in": "r²SCAN+D4", "starting_structure": "a measured one from the Crystallography Open Database"}, "values": {"bulk_modulus_in_GPa": 34, "shear_modulus_in_GPa": 20, "Young's_modulus_in_GPa": 50}, "notes_on_the_results": {"notes": ["Elastic constants in GPa (atoms relaxed under strains of about 2%, x along a and y in the plane of a and b): C₁₁ = 62.7, C₁₂ = 25.5, C₁₃ = 23.2, C₂₂ = 40.9, C₂₃ = 18.0, C₃₃ = 83.5, C₄₄ = 16.1, C₅₅ = 26.2, C₆₆ = 27.0, C₁₅ = −4.1, C₂₅ = −5.9, C₃₅ = 7.8, C₄₆ = −6.3.", "A polycrystal, by Hill's mean: bulk modulus 34.1 GPa, shear modulus 20.0 GPa, Young's modulus 50.3 GPa, Poisson's ratio 0.25.", "A scan of these strained cells with the program dftd4 found no sharp step in D4."]}, "run_times": {"this_calculation": ["Our DFT code, r²SCAN+D4 relaxation in a fixed cell for the elastic constants, 9 runs (12 atoms, 686 k-points): from 98 s (4 steps) to 14 min (7 steps) on 16 vCPUs, summing to 53 min.", "dftd4, D4 dispersion coefficients under strain (12 atoms): 1 s on 4 vCPUs (AMD EPYC).", "Together these used 14 vCPU-hours."]}}